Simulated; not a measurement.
{"formula": "C8H24F6N2Tc", "space_group": "R-3", "property": "refractive index and optical absorption", "method": {"name": "r²SCAN+rVV10 by independent particles, moved to HSE06's gap, without excitons, local fields, phonons or spin–orbit coupling", "program": "dft", "known_error": "We have no test on magnets, and in our tests on 54 other crystals with direct gaps over 1.2 eV, it missed the refractive index measured below the gap by 3% on average."}, "notes": ["In a magnet one shift for all transitions is crude, and those within an ion's own shell, which colour many such crystals, are missing.", "The onsets share the error of HSE06's gap. In our one test on a magnet of a 4d or 5d metal HSE06's gap was about 2 eV wider than the measured one, and in 44 magnetic insulators of 3d metals it missed by 0.7 eV on average.", "Coordinates of k are in the reciprocal axes of the conventional cell.", "The remaining notes are on the crystal's structure and ground state.", "Without a U, the gap in r²SCAN+rVV10 of a compound with moments on an open d shell can be several times too narrow.", "r²SCAN+rVV10 can choose the wrong magnetic order, or give one to a crystal that really has none."], "caution": "The crystal's structure or ground state is in some doubt; see the notes after the results.", "structure": {"cell": {"a": 7.745, "c": 20.148}, "sites": [["N", "6c", 0, 0, 0.244], ["H", "18f", 0.0553, 0.2949, 0.7618], ["H", "18f", 0.0491, 0.8978, 0.6649], ["H", "18f", 0.026, 0.4643, 0.9047], ["H", "18f", 0.0531, 0.8535, 0.1653], ["Tc", "3a", 0, 0, 0], ["C", "6c", 0, 0, 0.3182], ["C", "18f", 0.0541, 0.8512, 0.2193], ["F", "18f", 0.0575, 0.8301, 0.0557]], "relaxed_in": "r²SCAN+rVV10", "starting_structure": "a measured one from the Crystallography Open Database"}, "values": {"refractive_index_at_long_wavelengths": 1.5, "electronic_permittivity": 2.26, "refractive_index_at_589_nm": 1.51, "refractive_index_at_589_nm_by_polarisation": {"across c": 1.51, "along c": 1.52}, "birefringence_at_long_wavelengths": 0.002, "birefringence_at_589_nm": 0.002, "abbe_number": 74, "onset_of_direct_absorption_at_1_per_μm_eV": 7.42, "onset_above_band_gap_eV": 2.87, "onset_of_direct_absorption_at_10_per_μm_eV": 7.57, "direct_absorption_at_589_nm_per_μm": 0, "efficiency_of_an_ideal_solar_cell_0.5_μm_thick_by_direct_absorption_percent": 0.0}, "ground_state": {"method": "r²SCAN+rVV10", "program": "dft", "energy_above_hull_meV_per_atom": 89, "magnetic_order": "ferromagnetic", "kind_of_order_is_decided_in_this_method": false}, "notes_on_the_results": {"notes": ["Every transition is moved up by 1.62 eV, which makes the least direct gap 5.90 eV, as in HSE06. The band gap in HSE06 is 4.55 eV, and without a phonon or the flip of a spin nothing is absorbed between the two.", "The transition across r²SCAN+rVV10's least direct gap, at the zone-boundary point k = (0, 0.5, 1), is forbidden or nearly so: its Kane energy 2|p|²/m is under 0.01 eV. The first transition at that point whose mean Kane energy is 1 eV or more lies 1.72 eV higher.", "Direct absorption that is under 1 per μm, but can still matter in a thick piece, begins at the least direct gap of 5.90 eV.", "Some polarisation reaches 1 per μm at 7.41 eV, and at 7.54 eV all of them do, a spread of 0.14 eV. By axis, it is first reached at 7.54 eV across c and 7.41 eV along c. In between, the strongest absorption falls back to 0.15 per μm, at 7.51 eV.", "Up to 13 eV, the mean ε₂, smoothed by 0.1 eV, has 5 peaks, of which the lowest in energy and the most prominent are 2.2 at 7.7 eV, 2.4 at 10.0 eV, 2.1 at 10.8 eV and 1.8 at 11.6 eV.", "The remaining notes are on the crystal's structure and ground state.", "Its volume ends 6% smaller than in the measured structure from which it began. The calculation leaves out thermal and zero-point expansion.", "The magnetic order is undecided, since the lowest states are too close to rank with confidence. The spins lie 7.7 Å or more apart and hardly couple, so they would be paramagnetic at all but the lowest temperatures."]}, "run_times": {"this_property": ["HSE06 single point with band energies (41 atoms, 25 k-points, bands at 3 k-points, spin-polarised): 27 s on 16 vCPUs (AMD EPYC).", "r²SCAN+rVV10 single point with independent-particle optics (41 atoms, 128 k-points, 159 bands, k·p interpolation between the k-points, spin-polarised): 52 s on 16 vCPUs (Intel Xeon).", "r²SCAN+rVV10 single point with independent-particle optics (41 atoms, 128 k-points, 1 k-point for the optics, 65 empty bands, spin-polarised): 41 s on 16 vCPUs (AMD EPYC).", "Together these used 32 vCPU-minutes."]}}